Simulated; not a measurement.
{"formula": "LaNiRhSnP", "space_group": "P4/nmm", "property": "optical response and colour of a metal", "method": {"name": "r²SCAN", "program": "dft", "known_error": "In our tests on 21 metals, its reflectance near 633 nm missed the measured one by 4 percentage points in the median, but by 19 to 28 in copper, TiN and AuAl₂, and in an earlier test by 38 in VN."}, "notes": ["The spectrum is that of independent particles, without local fields or spin–orbit coupling. The free electrons' damping isn't calculated, but taken as 0.1 eV. The transitions between bands are smeared by 0.1 eV, and their lifetimes, which would smooth peaks and dips, are left out.", "A reflectance is a flat surface's at normal incidence, and the colour is that of its mirror reflection in daylight. They and ε are means over polarisations. The film is free-standing and has that mean ε, and the sunlight is AM1.5G. The sphere is far smaller than the wavelength, and a value for a range is a mean over photon energy.", "r²SCAN misplaces the f levels of La, so the transitions from or to them are unreliable.", "The lowest plasmon is taken as the first energy at which ε₁ rises through zero with an ε₂ under 2, or under 5 if that zero is sharp. The strongest peak of energy loss can lie far higher. Over 8 eV ε₁ often grazes zero, so the plasmon can be many eV wide, and another zero could have counted. Its energy hasn't been tested against measurement."], "values": {"unscreened_plasma_energy_of_free_electrons_eV": 4.34, "least_unscreened_plasma_energy_over_polarisations_eV": 3.69, "polarisation_of_plasmon_and_onset": "across c", "lowest_plasmon_eV": 15.09, "interband_onset_eV": null, "reflectance_percent": {"450 nm": 44, "550 nm": 44, "633 nm": 46, "650 nm": 47}, "permittivity_at_633_nm": {"ε1": 0.22, "ε2": 13}, "interband_ε2": {"0.5 eV": 48, "0.75 eV": 29, "1 eV": 19, "1.25 eV": 15, "1.5 eV": 15, "2 eV": 12, "3 eV": 8.8, "5 eV": 9.7}, "colour_CIELAB": {"L*": 72, "a*": 1, "b*": 2, "C*": 2}, "sunlight_absorbed_by_an_opaque_piece_percent": 46, "daylight_through_a_10_nm_film_percent": 34, "width_of_hyperbolic_range_eV": 0.0, "absorption_of_a_small_sphere_in_water_um2_per_um3": {"400 to 700 nm": 20, "700 to 1350 nm": 8.0}, "mean_interband_ε2_from_800_to_2500_nm": 23}, "structure": {"origin_choice": 2, "cell": {"a": 4.234, "c": 10.281}, "sites": [["La", "2c", 0.25, 0.25, 0.2163], ["Ni", "2a", 0.75, 0.25, 0], ["Rh", "2c", 0.25, 0.25, 0.662], ["Sn", "2b", 0.75, 0.25, 0.5], ["P", "2c", 0.25, 0.25, 0.8902]], "relaxed_in": "r²SCAN", "starting_structure": "a calculated one from the Open Quantum Materials Database"}, "ground_state": {"method": "r²SCAN", "program": "dft", "energy_above_hull_meV_per_atom": 45, "magnetic_order": "none"}, "notes_on_the_results": {"notes": ["The free electrons' plasma energy is 4.34 eV (4.6 across c and 3.7 along c). The plasmon is given for light polarised across c, where the crystal conducts best. That polarisation's ε₁ first rises through zero at 1.30 eV, but with an ε₂ of 17 that is too damped to count as a plasmon. The lowest zero that is sharp, or has little loss, is the plasmon at 15.09 eV.", "For light polarised across c, the ε₂ of the transitions between bands is already over 1 at 0.3 eV, the lowest energy that is looked at, so no onset is given. A clear window, in which it stays under 1 just above the plasmon, is looked for only where the plasmon lies under 5 eV.", "At 633 nm, depending on the polarisation, it reflects 48% across c and 41% along c, a contrast of 8 points by the unrounded values.", "The absorption of a small sphere of it in water has no strong, clear peak between 0.5 and 5 eV, but rises to 48 μm² per μm³ by 5 eV. The sphere's plasmon needs ε₁ near −3.5 and a small ε₂.", "From 1.31 eV to 1.95 eV, ε₁ is negative for one polarisation and positive for another, and that is the widest of several such stretches. But to count as hyperbolic it has to be larger in size than ε₂ in both, and no such range is 0.05 eV wide. Within that stretch it comes nearest at 1.64 eV, where ε is 1.8 + 17i across c and −5.0 + 11i along c."]}, "run_times": {"this_property": ["r²SCAN single point with independent-particle optics (10 atoms, 300 k-points, 75-point k-mesh for the optics, 166 bands, k·p interpolation between the k-points): 2.1 min on 4 vCPUs (Intel Xeon)."]}}